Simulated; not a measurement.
{"formula": "Ba3WO6", "space_group": "P-1", "property": "Bader charges", "method": {"name": "r²SCAN, with Bader's analysis of the density", "program": "our DFT code", "known_error": "In our tests on over 100 crystals, our DFT code's and VASP's mean charges of an element differed by 0.01 e in the median, and by about 0.3 e at most, in perchlorates, where our DFT code's match a calculation with all the electrons."}, "notes": ["Sites are numbered by element in the order of the structure's list, and are given only where an element's atoms differ by 0.05 e or more.", "A Bader charge is not an oxidation state: in a salt it's usually smaller, and in an alloy it also counts how the atoms share the space.", "Our own script averages the atoms' charges, and gives any maximum of the density on a bond between two like atoms of a non-metal or metalloid to those atoms.", "The values leave out spin–orbit coupling.", "The remaining notes are on the crystal's structure and ground state.", "In a wide-gap oxide of Ti, V, Nb, Ta, Mo or W, the gap in r²SCAN is typically 0 to 15% below the measured edge of absorption, by our tests."], "values": {"mean_charges_e": {"Ba": 1.58, "W": 3.13, "O": -1.31}, "charges_of_unlike_sites_e": {"O1": -1.33, "O2": -1.27, "O3": -1.32, "O4": -1.29, "O5": -1.34, "O6": -1.3}, "mean_basin_volumes_Å3": {"Ba": 24.6, "W": 8.7, "O": 15.2}}, "structure": {"cell": {"a": 6.063, "b": 6.541, "c": 8.785, "alpha": 86.46, "beta": 90.06, "gamma": 89.73}, "sites": [["Ba", "2i", 0.2462, 0.2945, 0.2423], ["Ba", "2i", 0.2461, 0.7775, 0.4989], ["Ba", "2i", 0.2488, 0.8219, 0.0348], ["W", "2i", 0.2542, 0.2224, 0.7358], ["O", "2i", 0.0043, 0.0321, 0.729], ["O", "2i", 0.0692, 0.4481, 0.686], ["O", "2i", 0.1975, 0.2331, 0.9531], ["O", "2i", 0.3076, 0.1777, 0.5255], ["O", "2i", 0.4428, 0.9771, 0.7911], ["O", "2i", 0.4831, 0.6198, 0.257]], "relaxed_in": "r²SCAN", "starting_structure": "a calculated one from the Alexandria database"}, "ground_state": {"method": "r²SCAN", "program": "our DFT code", "energy_above_hull_meV_per_atom": 37, "magnetic_order": "none"}, "notes_on_the_results": {"notes": ["The remaining notes are on the crystal's structure and ground state.", "The crystal lies 37 meV per atom above another structure of this formula, one built by analogy with a form of Sr₃WO₆, in space group P1."]}, "run_times": {"this_property": ["Our DFT code, r²SCAN single point with Bader charges (20 atoms, 108 k-points): 16 s on 16 vCPUs (AMD EPYC)."]}}